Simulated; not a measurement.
{"formula": "Bi4Ti3O12", "space_group": "I4/mmm", "property": "surface energy and band edges", "of": {"face": "(1 0 7)", "terminations": ["O, with O at 0.24 Å and O at 0.56 Å beneath it as cut", "O, with O at 0.32 Å and 2 O at 0.46 Å beneath it as cut"]}, "method": {"name": "r²SCAN on a slab", "program": "dft"}, "notes": ["The slab's two sides differ, so its energy and stress are their means, and any pair of numbers is in the order of the terminations.", "The slab is bare and stoichiometric. A learned potential (PET-OMat) chose its cut and starting positions, from which r²SCAN relaxed it, with its middle held.", "The values leave out spin–orbit coupling.", "The remaining notes are on the crystal's structure and ground state.", "The gap in r²SCAN is typically 20 to 30% too narrow, by our tests.", "With spin–orbit coupling a gap in r²SCAN is usually too narrow, so it needn't be nearer the real one than the gap without."], "caution": "Some of these results are doubtful; see the notes after them.", "values": {"mean_surface_energy_J_per_m2": null, "ionisation_energy_eV": null, "electron_affinity_eV": null}, "structure": {"cell": {"a": 3.811, "c": 32.764}, "sites": [["Bi", "4e", 0, 0, 0.2886], ["Bi", "4e", 0, 0, 0.4332], ["Ti", "2a", 0, 0, 0], ["Ti", "4e", 0, 0, 0.128], ["O", "4c", 0, 0.5, 0], ["O", "4d", 0, 0.5, 0.25], ["O", "4e", 0, 0, 0.0598], ["O", "4e", 0, 0, 0.1822], ["O", "8g", 0, 0.5, 0.1156]], "relaxed_in": "r²SCAN", "starting_structure": "a calculated one from the Materials Project", "slab": {"atoms": 114, "thickness_A": 17.7, "surface_cell": {"a": 3.81, "b": 21.21, "gamma": 95.2}}}, "ground_state": {"method": "r²SCAN", "program": "dft", "energy_above_hull_meV_per_atom": 58, "magnetic_order": "none"}, "notes_on_the_results": {"notes": ["More than 3.5 Å below the face, neighbouring atoms move 0.7 Å against each other as the slab relaxes, so it may no longer be a piece of this crystal. So its figures are unreliable, and none is given as a value.", "The cut breaks 9.9 Bi–O (2.29 to 2.70 Å) and 6.2 Ti–O (1.91 to 2.24 Å) bonds per nm², besides 9.9 Bi–O (2.86 to 2.90 Å) contacts, for the two new faces together.", "The remaining notes are on the crystal's structure and ground state.", "The crystal lies 58 meV per atom above another structure of this formula, one from the Materials Project in space group Pc."], "on_the_method": {"known_error": "None applies, since it gives no value."}}, "run_times": {"this_property": ["The learned potential PET-OMat, first guess at the structure, which DFT may not use (19 atoms): 10 s on 4 vCPUs (AMD EPYC).", "The learned potential PET-OMat, screening and relaxations of candidate slabs, 4 runs: from 3.1 min (at most 128 atoms, 1 face) to 14 min (at most 128 atoms, 12 faces) on 16 vCPUs (AMD EPYC), summing to 25 min.", "r²SCAN relaxation in a fixed cell, 6 runs (cell with vacuum): from 70 s (114 atoms, 3 k-points, 8 steps) to 7.7 min (114 atoms, 12 k-points, 10 steps) on 16 vCPUs (AMD EPYC), summing to 25 min.", "r²SCAN single point, 16 runs: from 21 s (38 atoms, 42 k-points) to 13 min (114 atoms, 45 k-points, cell with vacuum) on 16 vCPUs (AMD EPYC), summing to 55 min.", "r²SCAN single point, 3 runs (19 atoms): from 19 s (54 k-points) to 44 s (192 k-points) on 4 vCPUs (AMD EPYC), summing to 93 s.", "r²SCAN single point with band energies, 3 runs (cell with vacuum): from 4.0 min (114 atoms, 16 k-points, bands at 14 k-points) to 9.8 min (190 atoms, 6 k-points, bands at 17 k-points) on 16 vCPUs (AMD EPYC), summing to 18 min.", "r²SCAN single point with band energies (19 atoms, 49 k-points, bands at 1 k-point): 8 s on 4 vCPUs (AMD EPYC).", "HSE06 single point with band energies (19 atoms, 49 k-points, bands at 5 k-points): 23 s on 16 vCPUs (Intel Xeon 6975P-C).", "Together these used 33 vCPU-hours.", "These runs were for 4 cuts of its faces together."]}}